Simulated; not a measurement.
{"formula": "Ti5Ge3", "space_group": "P6_3/mcm", "property": "relaxed structure and ground state", "method": {"name": "PBE", "program": "VASP 6.6.1", "in_general": "The crystal is relaxed with density functional theory in VASP, a plane-wave PAW code, using PBE, a GGA functional, with spin. DFT starts from a learned potential's guess (PET-MAD or PET-OMat) where that lies near the starting structure, and from the starting structure too where the guess goes far. A few collinear magnetic orders are tried wherever a moment survives, and the relaxation keeps the starting symmetry unless such an order lowers it. All this is at 0 K, for perfectly ordered crystals, without zero-point energy, spin–orbit coupling, a Hubbard U or long-range dispersion forces. VASP gives the energies, forces and stresses, and our own optimiser moves the atoms and the cell, with the stress corrected for the finite cutoff."}, "values": {"volume_Å3_per_atom": 16.24, "density_g_per_cm3": 5.84, "formation_energy_eV_per_atom": -0.698, "band_gap_eV": 0.0, "magnetic_order": "none"}, "structure": {"cell": {"a": 7.585, "c": 5.215}, "sites": [["Ti", "4d", "1/3", "2/3", 0], ["Ti", "6g", 0.2505, 0, 0.25], ["Ge", "6g", 0.6105, 0, 0.25]], "relaxed_in": "PBE", "starting_structure": "a measured one from the Crystallography Open Database", "before_relaxation": {"space_group": "P6_3/mcm", "cell": {"a": 7.537, "c": 5.223}, "sites": [["Ti", "4d", "1/3", "2/3", 0], ["Ti", "6g", 0.23, 0, 0.25], ["Ge", "6g", 0.6, 0, 0.25]]}}, "measured": ["Measured at an unlisted temperature: a = 7.537 Å and c = 5.223 Å (Journal of Metals 3, 772, 1951; COD 1539020). The relaxed volume is 1.1% larger. In the measured cell, the relaxed fractional coordinates put every atom within 0.16 Å of its measured place."], "notes_on_the_results": {"notes": ["Relaxed Ti₅Ge₃: space group P6_3/mcm, 16 atoms in the primitive cell, 16.24 Å³ per atom, 5.84 g/cm³", "Neighbours: Ti1 has 8 Ti (2 at 2.61 and 6 at 3.17 Å) and 6 Ge at 2.68 Å. Ti2 has 5 Ge (2 at 2.59, 1 at 2.73 and 2 at 2.81 Å) and 10 Ti (4 at 3.17, 4 at 3.23 and 2 at 3.29 Å). Ge has 9 Ti at 2.59 to 2.81 Å and 2 Ge at 3.10 Å.", "Formation energy: −0.698 eV per atom, from hcp Ti (space group P6_3/mmc) and Ge (space group Fd-3m).", "Magnetism: no moments. No lower state came from starting with parallel spins.", "Band gap (PBE): none, so it is a metal. The density of states at the Fermi level, averaged over about 0.1 eV, is 0.63 per eV per atom."]}, "run_times": {"this_calculation": ["VASP, PBE single point, 4 runs (16 atoms): from 69 s (36 k-points, spin-polarised, light settings) to 2.6 min (150 k-points, spin-polarised, light settings) on 32 vCPUs, summing to 7.7 min.", "The learned potential PET-OMat, finite-difference Hessian to precondition DFT's relaxation, 2 runs (16 atoms): 9 to 18 s each on 4 vCPUs (AMD EPYC).", "VASP, PBE relaxation, 2 runs (16 atoms): 2.8 min (96 k-points, 3 steps) and 3.6 min (216 k-points, 2 steps) on 32 vCPUs (AMD EPYC).", "VASP, PBE single point with band energies (16 atoms, 216 k-points, bands at 68 k-points): 5.2 min on 32 vCPUs (Intel Xeon).", "Together these used 10 vCPU-hours."]}}